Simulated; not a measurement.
{"step": "Al(CH3CH(CH2)CH3)2(dmap)* → Al(CH3CH(CH2)CH3)(dmap)* + CH3CH(CH2)CH3*", "abbreviations": {"CH3CH(CH2)CH3": "isobutyl, C4H9", "dmap": "1-dimethylamino-2-propoxide, C5H12NO"}, "face": "Ni₂Al₃(10-11)", "about": "Part of a network of reactions for the thermal atomic layer deposition of Ni2Al3 on itself. The slab was cut from the crystal at rev-vdW-DF2's lattice (a = 4.023, c = 4.895 Å), and is 8.5 Å thick, with its lowest 56% of atoms held and Al outermost. In rev-vdW-DF2 it had the lowest surface energy of 27 endings of 9 low-index faces that aren't polar, each in its smallest cell, at chemical potentials midway between those of the film's equilibria with its two neighbouring solids. In rev-vdW-DF2's tests of this slab with Cl, CO and an adatom, a finer k-mesh than the energies' moved an energy of adsorption by up to 0.01 eV (0.9%), a wider cell (where the site was the same) by 0.01 eV (0.9%), and more held layers by 0.04 eV (2.9%), where the percentages are of those energies' mean size.", "method": "Plane-wave PAW DFT in our DFT code. rev-vdW-DF2 made the structures and vibrations, from starts that learned potentials proposed, and r²SCAN+rVV10, optB88-vdW and RPBE are single points on those structures. optB88-vdW is close kin to rev-vdW-DF2, so their agreement shows little, and RPBE has no dispersion, so it binds large fragments too weakly. A star marks what is adsorbed. Each fragment is alone in its cell on a clean face, where a film that grows is crowded and rough. Energies are electronic, with no zero-point energy unless they say so. The slab is Al96Ni48, with its lowest 80 atoms held, in a cell of 1.93 nm² by 27.5 Å, with a dipole correction. Its k-mesh is 2×2 shifted for structures and 3×3 for energies, which are extrapolated from a Gaussian smearing of 0.2 eV. Each energy had a search for lower electronic states. rev-vdW-DF2's also tested for a magnet, and the other methods have spin only where it found one. Wavenumbers are with the slab held still, so by the reduced mass the stretch of a bond to one of its atoms is too low, by up to about half where that atom is much the lighter. Reactants and products are each at their lowest found, and apart, from runs that aren't among those timed here. Free molecules and solids were relaxed in rev-vdW-DF2 too, in cells and meshes of their own, and each method has one cutoff for them and the slab. Atoms count as bonded within 1.22 times the sum of their covalent radii plus 0.1 Å, and hollows of different stacking aren't told apart.", "search": "The learned potential PET-MAD began 18 scans and 40 guesses with the bonds half made, and refined the lowest, which it also tried at 24 other places. Another learned potential climbed from 32 copies of the lowest tops. A second search began from a low pose of Al(CH3CH(CH2)CH3)2(dmap)* that DFT had relaxed. DFT tried 5 of the lowest paths, and a lower one may exist. Moves between sites and conformers are taken to be faster than the step. One calculator jumped between all these structures, which is the likely cause of any warning on its trajectory's energy.", "known_errors": ["Against 15 barriers of small molecules on Ru, Rh, Ir and NiAl, derived from measurements (three are those of functionals that match molecular beams, one of them RPBE), the mean absolute error was 0.41 eV (46% of the mean size) in rev-vdW-DF2, 0.50 (55%) in r²SCAN+rVV10, 0.35 (39%) in optB88-vdW and 0.16 (18%) in RPBE. On average rev-vdW-DF2 put the 7 from the gas 0.56 eV (77%) too low, the 5 splittings on the surface 0.29 eV (31%) too low and the 3 recombinations 0.28 eV (22%) too high. In rev-vdW-DF2, 29 differences between them of over 0.2 eV (0.87 on average) were 58% off, and 86% had the right sign. So rev-vdW-DF2 missed our pass mark (0.2 eV and 25%, with differences under 50% off and 85% right in sign). RPBE met it. Trends between faces are barely tested. No measured case had a halogen, a precursor or a large ligand, or was on Mo or a silicide.", "In all 26 whole reactions that were checked against tabulated enthalpies (of metal halides, carbonyls and RuO₄), all four methods put the way from the gaseous precursor to the film too far uphill, by a mean 1.6 to 1.9 eV a molecule (47% to 57% of the mean size). Their spread doesn't show this error, and how it's shared among the steps is unknown.", "A random 162 steps were searched again on PET-MAD alone, about three times as hard and from another seed. In rev-vdW-DF2 its top was over 0.1 eV lower (about 14% of a typical barrier) in 24, and that much higher in 11. Only 10 of the lower ones were converged saddles that lead to the products, and those were at most 0.5 eV lower.", "As a test of the program alone, VASP made r²SCAN+rVV10 single points on the same structures for 1099 steps of smaller fragments without spin. Its barriers differed from our DFT code's by a mean 0.004 eV (0.6% of their mean size), and by at most 0.03."], "outcome": "The top is a saddle that was converged on DFT's forces, with a negative curvature along its mode. DFT relaxations from its two sides gave the structures before and after it. Those could stop at 0.05 eV/Å, so either may be a shelf and no true minimum.", "top_above_the_reactants_eV": {"rev-vdW-DF2": 0.72, "r²SCAN+rVV10": 0.74, "optB88-vdW": 0.77, "RPBE": 0.61, "range": "0.16 eV, 23% of their mean size (0.05 eV without RPBE)"}, "top_above_the_free_molecule_eV": {"rev-vdW-DF2": -1.75, "r²SCAN+rVV10": -1.79, "optB88-vdW": -1.89, "RPBE": 0.22, "range": "2.11 eV, 149% of their mean size (0.14 eV without RPBE)", "signs": "differ, but only by RPBE's"}, "reaction_energy_eV": {"rev-vdW-DF2": -0.3, "r²SCAN+rVV10": -0.33, "optB88-vdW": -0.26, "RPBE": -0.66, "range": "0.40 eV, 103% of their mean size (0.07 eV without RPBE)", "signs": "agree"}, "rates": {"about": "By transition-state theory, at kT/h over the highest in free energy of the top and the two sides, with no tunnelling, diffusion or count of equivalent paths. Where two fragments meet, a constant is per site, and is to be multiplied by both coverages. The adsorbate's atoms vibrate harmonically on a rigid slab, with imaginary modes and those under 50 cm⁻¹ raised to that, which understates the entropy of what is loosely bound.", "°C": [200, 300, 400], "forward": {"rev-vdW-DF2_zero_point_change_to_the_top_eV": 0.02, "rev-vdW-DF2_prefactor_over_the_top_at_300_°C_per_s": "2.9e+12", "log10_rate_constant_per_s": {"rev-vdW-DF2": [4.6, 6.0, 6.9], "r²SCAN+rVV10": [4.4, 5.8, 6.8], "optB88-vdW": [4.1, 5.5, 6.6], "RPBE": [5.7, 6.9, 7.7], "range": [1.6, 1.4, 1.1], "range_without_RPBE": [0.5, 0.5, 0.3]}}, "backward": {"rev-vdW-DF2_zero_point_change_to_the_top_eV": 0.0, "rev-vdW-DF2_prefactor_over_the_top_at_300_°C_per_s": "4.0e+11", "log10_rate_constant_per_s": {"rev-vdW-DF2": [0.7, 2.6, 4.0], "r²SCAN+rVV10": [0.3, 2.2, 3.6], "optB88-vdW": [0.6, 2.5, 3.9], "RPBE": [-2.0, 0.4, 2.0], "range": [2.7, 2.2, 2.0], "range_without_RPBE": [0.4, 0.4, 0.4]}}, "from_the_gas": {"about": "Of an ideal gas that is trapped at every collision, and then either leaves or takes this step, on 15 sites a nm².", "collisions_per_site_and_s_at_10_Pa": [5200.0, 4700.0, 4300.0], "log10_chance_per_collision": {"rev-vdW-DF2": [0.0, 0.0, 0.0], "r²SCAN+rVV10": [0.0, 0.0, 0.0], "optB88-vdW": [0.0, 0.0, 0.0], "RPBE": [-9.9, -9.3, -9.0], "range": [9.9, 9.3, 9.0], "range_without_RPBE": [0.0, 0.0, 0.0]}}}, "in_rev-vdW-DF2": {"apart": {"Al(CH3CH(CH2)CH3)2(dmap)*": "Al to 2 Al; O to 1 Al; N to 1 Al", "Al(CH3CH(CH2)CH3)(dmap)*": "Al to 2 Al; O to 1 Al", "CH3CH(CH2)CH3*": "C to 1 Al"}, "along_the_path": {"before": {"eV_against_the_top_on_the_structures_mesh": -0.72, "parting_Al1–C15_Å": 2.02, "bonded": "Al to 2 Al; O to 1 Al; N to 1 Al"}, "top": {"eV_against_the_top_on_the_structures_mesh": 0.0, "parting_Al1–C15_Å": 2.53, "bonded": "Al to 3 Al; C to 1 Al; O to 1 Al; N to 1 Al"}, "after": {"eV_against_the_top_on_the_structures_mesh": -0.16, "parting_Al1–C15_Å": 3.76, "bonded": "Al to 3 Al; C to 1 Al; O to 1 Al; N to 1 Al"}}, "at_the_top": {"bonds_to_the_slab_Å": {"Al1–Al(s)": [2.51, 3.08, 3.08], "C15–Al(s)": [2.17], "O34–Al(s)": [1.94], "N38–Al(s)": [2.25]}, "own_bonds_Å": {"Al1–C2": 2.0, "C2–C5": 1.54, "C5–C7": 1.53, "C5–C11": 1.53, "Al1–C15": 2.53, "C15–C18": 1.55, "C18–C20": 1.53, "C18–C24": 1.53, "C28–C32": 1.52, "Al1–O34": 1.89, "C32–O34": 1.46, "C32–C35": 1.54, "C35–N38": 1.5, "N38–C39": 1.49, "N38–C43": 1.49}, "bader_charge_e": -1.53, "bader_charges_e": {"Al1": 1.17, "C2": -0.66, "C5": 0.08, "C7": 0.01, "C11": 0.03, "C15": -0.67, "C18": 0.08, "C20": 0.01, "C24": 0.02, "C28": 0.03, "C32": 0.45, "O34": -1.44, "C35": 0.27, "N38": -1.08, "C39": 0.26, "C43": 0.28}, "work_function_eV": {"clean": 3.88, "with_it": 3.17}, "largest_move_of_a_slab_atom_Å": 0.38, "wavenumbers_cm-1": "54i 28 33 58 62 73 78 82 88 93 115 134 137 148 161 172 185 198 210 226 237 240 247 274 285 287 294 302 325 330 343 358 371 387 394 412 422 451 483 496 497 558 580 622 641 791 800 813 836 885 889 894 900 924 927 937 938 969 994 996 1002 1026 1043 1048 1075 1085 1113 1132 1140 1143 1154 1164 1169 1184 1210 1218 1259 1284 1294 1295 1297 1306 1340 1340 1342 1355 1359 1361 1363 1370 1384 1386 1405 1417 1419 1424 1427 1431 1431 1434 1437 1441 1443 1444 1445 1445 1451 1452 2696 2827 2831 2855 2874 2897 2901 2904 2908 2910 2912 2918 2924 2930 2943 2953 2963 2968 2976 2980 2982 2989 2993 2995 2995 3000 3010 3011 3028 3033", "structure_Å": "Al1 0.00 0.00 2.34; C2 0.77 0.63 4.07; H3 1.50 -0.14 4.38; H4 0.04 0.72 4.90; C5 1.51 1.97 3.89; H6 2.09 1.92 2.94; C7 0.55 3.15 3.77; H8 -0.16 3.01 2.93; H9 1.08 4.09 3.60; H10 -0.05 3.25 4.69; C11 2.52 2.22 5.02; H12 3.07 3.16 4.87; H13 2.01 2.27 5.99; H14 3.26 1.40 5.07; C15 -2.53 -0.12 2.48; H16 -2.92 -1.15 2.43; H17 -1.78 -0.20 3.31; C18 -3.62 0.80 3.08; H19 -4.38 0.97 2.30; C20 -3.07 2.16 3.49; H21 -2.33 2.06 4.30; H22 -3.87 2.82 3.84; H23 -2.56 2.66 2.65; C24 -4.32 0.12 4.26; H25 -4.77 -0.84 3.96; H26 -5.12 0.76 4.67; H27 -3.61 -0.09 5.08; C28 0.87 -2.83 4.18; H29 1.90 -2.45 4.09; H30 0.27 -2.12 4.77; H31 0.91 -3.79 4.73; C32 0.27 -3.06 2.81; H33 0.91 -3.77 2.26; O34 0.32 -1.83 2.02; C35 -1.16 -3.62 2.87; H36 -1.55 -3.55 3.91; H37 -1.83 -3.01 2.24; N38 -1.34 -5.05 2.43; C39 -2.71 -5.45 2.84; H40 -2.79 -5.43 3.95; H41 -2.91 -6.47 2.48; H42 -3.45 -4.76 2.42; C43 -0.39 -5.94 3.14; H44 -0.50 -5.81 4.23; H45 0.64 -5.74 2.83; H46 -0.62 -6.98 2.87; Al(s) -2.33 0.26 0.35; Al(s) 0.86 -2.00 0.17; Al(s) 0.28 0.94 0.03; Al(s) -1.19 -5.33 0.20"}}, "notes": ["Whatever has over nine atoms other than H is in a wider cell than the rest. Each energy is taken against its own cell's clean slab.", "No barrier was sought between the gas and its adsorbed state."], "run_times": ["a search for a fragment's poses with the learned potential PET-MAD (190 atoms): 1,907 s on 16 vCPUs (Intel Xeon).", "a search for a step's saddles with the learned potential PET-MAD, 2 runs (190 atoms): 4,345 to 5,741 s each on 16 vCPUs (AMD EPYC, AMD EPYC 9755).", "rev-vdW-DF2 search for a saddle and its ends in our DFT code, with the learned potential PET-MAD choosing the steps, 3 runs (190 atoms): 1,738 to 8,052 s each on 16 vCPUs (AMD EPYC, AMD EPYC 9755).", "rev-vdW-DF2 relaxation of a slab in our DFT code (144 atoms): 128 s on 16 vCPUs (Intel Xeon).", "rev-vdW-DF2 single point on a slab in our DFT code, with a search for lower electronic states, 2 runs (144 atoms): 99 to 707 s each on 16 vCPUs (AMD EPYC, Intel Xeon).", "r²SCAN+rVV10 single point on a slab in our DFT code, with a search for lower electronic states, 2 runs (144 to 190 atoms): 380 to 471 s each on 16 vCPUs (Intel Xeon, Intel Xeon 6975P-C).", "optB88-vdW single point on a slab in our DFT code, with a search for lower electronic states, 2 runs (144 to 190 atoms): 102 to 289 s each on 16 vCPUs (AMD EPYC, AMD EPYC 9755).", "RPBE single point on a slab in our DFT code, with a search for lower electronic states, 2 runs (144 to 190 atoms): 76 to 188 s each on 16 vCPUs (AMD EPYC, Intel Xeon Platinum 8488C).", "searches for saddles and their ends with a learned potential, and not DFT (190 atoms): 35 s on one shared H100.", "a run of our DFT code that needed more memory (190 atoms): 1,174 s on 16 vCPUs (AMD EPYC 9755).", "rev-vdW-DF2 single point on a slab in our DFT code, with a search for lower electronic states (190 atoms): 861 s on 32 vCPUs (AMD EPYC 9755).", "rev-vdW-DF2 force constants of an adsorbate by finite differences in our DFT code, 8 runs (190 atoms): 1,841 to 4,045 s each on 16 vCPUs (AMD EPYC 9755, Intel Xeon 6975P-C)."]}